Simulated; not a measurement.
{"formula": "CdZnGa4S8", "space_group": "P-4", "property": "band gap", "method": {"name": "HSE06, without phonons or spin–orbit coupling, but for the values that name the coupling", "program": "dft", "known_error": "In our tests on 150 semiconductors to which it gave 1 to 4 eV, HSE06 missed the measured gap by 0.3 eV on average, and was up to about 1 eV too narrow in ionic ones."}, "structure": {"cell": {"a": 5.443, "c": 10.344}, "sites": [["Cd", "1a", 0, 0, 0], ["Zn", "1d", 0.5, 0.5, 0.5], ["Ga", "1b", 0, 0, 0.5], ["Ga", "1c", 0.5, 0.5, 0], ["Ga", "2g", 0, 0.5, 0.2545], ["S", "4h", 0.2443, 0.2434, 0.3729], ["S", "4h", 0.2665, 0.2701, 0.8617]], "relaxed_in": "r²SCAN", "starting_structure": "a calculated one from the Materials Project"}, "values": {"band_gap_eV": 3.4, "gap_type": "direct", "valence_top_at": "Γ", "conduction_bottom_at": "Γ", "least_direct_gap_eV": 3.4, "band_gap_with_spin_orbit_eV": 3.38}, "ground_state": {"method": "r²SCAN", "program": "dft", "energy_above_hull_meV_per_atom": 7, "band_gap_eV": 2.8, "magnetic_order": "none"}, "notes_on_the_results": {"notes": ["The gap with spin–orbit coupling is HSE06's, less the 0.02 eV that the coupling takes from the gap in r²SCAN on this structure."]}, "run_times": {"this_property": ["HSE06 single point with band energies (14 atoms, 54 k-points, bands at 4 k-points): 24 s on 16 vCPUs (AMD EPYC).", "r²SCAN+SOC single point with band energies (14 atoms, 36 k-points, with a search for the band edges over many further k-points): 55 s on 16 vCPUs (Intel Xeon).", "Together these used 21 vCPU-minutes.", "Of these, the runs added for a study of the band edges with spin–orbit coupling (methods run: r²SCAN+SOC) used 15 vCPU-minutes.", "A calculation may also rest on runs that weren't added for it."]}}